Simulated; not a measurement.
{"formula": "Ni3InAs", "space_group": "Pmmn", "property": "optical response and colour of a metal", "method": {"name": "r²SCAN", "program": "dft", "known_error": "In our tests on 21 metals, its reflectance near 633 nm missed the measured one by 4 percentage points in the median, but by 19 to 28 in copper, TiN and AuAl₂, and in an earlier test by 38 in VN."}, "notes": ["The spectrum is that of independent particles, without local fields or spin–orbit coupling. The free electrons' damping isn't calculated, but taken as 0.1 eV. The transitions between bands are smeared by 0.1 eV, and their lifetimes, which would smooth peaks and dips, are left out.", "A reflectance is a flat surface's at normal incidence, and the colour is that of its mirror reflection in daylight. They and ε are means over polarisations. The film is free-standing and has that mean ε, and the sunlight is AM1.5G. The sphere is far smaller than the wavelength, and a value for a range is a mean over photon energy.", "The lowest plasmon is taken as the first energy at which ε₁ rises through zero with an ε₂ under 2, or under 5 if that zero is sharp. The strongest peak of energy loss can lie far higher. Over 8 eV ε₁ often grazes zero, so the plasmon can be many eV wide, and another zero could have counted. Its energy hasn't been tested against measurement."], "caution": "The crystal's structure or ground state is in some doubt; see the notes after the results.", "structure": {"origin_choice": 2, "cell": {"a": 3.765, "b": 5.019, "c": 7.248}, "sites": [["Ni", "2a", 0.25, 0.25, 0.0771], ["Ni", "4e", 0.25, 0.5003, 0.765], ["In", "2a", 0.25, 0.25, 0.4441], ["As", "2b", 0.25, 0.75, 0.122]], "relaxed_in": "r²SCAN", "starting_structure": "a calculated one from the Open Quantum Materials Database"}, "values": {"unscreened_plasma_energy_of_free_electrons_eV": 4.31, "least_unscreened_plasma_energy_over_polarisations_eV": 2.94, "polarisation_of_plasmon_and_onset": "along a", "lowest_plasmon_eV": 16.0, "interband_onset_eV": null, "reflectance_percent": {"450 nm": 45, "550 nm": 46, "633 nm": 52, "650 nm": 54}, "permittivity_at_633_nm": {"ε1": -1.9, "ε2": 14}, "interband_ε2": {"0.5 eV": 88, "0.75 eV": 39, "1 eV": 25, "1.25 eV": 22, "1.5 eV": 20, "2 eV": 14, "3 eV": 11, "5 eV": 9.4}, "plasmonic_quality_−ε1/ε2_at_633_nm": 0.13, "colour_CIELAB": {"L*": 74, "a*": 2, "b*": 3, "C*": 4}, "sunlight_absorbed_by_an_opaque_piece_percent": 42, "daylight_through_a_10_nm_film_percent": 32, "width_of_hyperbolic_range_eV": 0.0, "absorption_of_a_small_sphere_in_water_um2_per_um3": {"400 to 700 nm": 18, "700 to 1350 nm": 6.1}, "mean_interband_ε2_from_800_to_2500_nm": 34}, "ground_state": {"method": "r²SCAN", "program": "dft", "energy_above_hull_meV_per_atom": 25, "magnetic_order": "none"}, "notes_on_the_results": {"notes": ["The free electrons' plasma energy is 4.31 eV (5.6 along a, 4.0 along b and 2.9 along c). The plasmon is given for light polarised along a, where the crystal conducts best. That polarisation's ε₁ first rises through zero at 2.15 eV, but with an ε₂ of 13 that is too damped to count as a plasmon. The lowest zero that is sharp, or has little loss, is the plasmon at 16.00 eV.", "For light polarised along a, the ε₂ of the transitions between bands is already over 1 at 0.3 eV, the lowest energy that is looked at, so no onset is given. A clear window, in which it stays under 1 just above the plasmon, is looked for only where the plasmon lies under 5 eV.", "At 633 nm, by axis, ε is −3.0 + 13i along a, 3.2 + 16i along b and −5.8 + 14i along c. Depending on the polarisation, it reflects 52% along a, 47% along b and 58% along c, a contrast of 10 points by the unrounded values.", "The absorption of a small sphere of it in water has no strong, clear peak between 0.5 and 5 eV, but rises to 54 μm² per μm³ by 5 eV. The sphere's plasmon needs ε₁ near −3.5 and a small ε₂.", "From 1.57 eV to 2.31 eV, ε₁ is negative for one polarisation and positive for another, and that is the widest of several such stretches. But to count as hyperbolic it has to be larger in size than ε₂ in both, and no such range is 0.05 eV wide. Within that stretch it comes nearest at 2.08 eV, where ε is −0.75 + 13i along a, 3.8 + 16i along b and −3.6 + 12i along c.", "The remaining notes are on the crystal's structure and ground state.", "Another structure of this formula, one from OQMD in space group P2_1/m, lies 7 meV per atom below the crystal."]}, "run_times": {"this_property": ["r²SCAN single point with independent-particle optics (10 atoms, 450 k-points, 225-point k-mesh for the optics, 157 bands, k·p interpolation between the k-points): 2.4 min on 4 vCPUs (Intel Xeon)."]}}